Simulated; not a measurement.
{"formula": "TlPO4", "space_group": "Cmcm", "property": "Seebeck coefficient against doping and temperature", "of": {"carriers": "electrons"}, "method": {"name": "Boltzmann equation at a constant relaxation time, on HSE06's bands with spin–orbit coupling, as our own script fitted them to its levels and r²SCAN's", "program": "The DFT code and BoltzTraP2 26.3.1", "known_error": "In our only tests with gaps over 1 eV in r²SCAN, on three oxides and TiCoSb, whose gaps reach 2.2 eV, it fell short of all 14 measured coefficients, typically by a third."}, "notes": ["BoltzTraP2 interpolated the bands from 196 k-points that symmetry leaves distinct, and misses further points near the edges by about 2 meV.", "Each mass is that of one parabolic band with as many electrons and the same conductivity or Seebeck coefficient.", "The values without an axis are for grains of all orientations side by side.", "While one sign of carrier conducts, the coefficient depends on how the relaxation time changes with energy, and not on its length. The second set of values has scattering in proportion to the density of states, which in doped crystals missed measurements by more, nearly always falling short, and sometimes had the wrong sign.", "The highest power factor is sought among the dopings of 10¹⁷ to 10²¹ per cm³ that give the coefficient the carriers' own sign, and leave the Fermi level within 0.5 eV of the gap.", "Doping only moves the Fermi level in the static crystal's bands, which is crude at 10²¹ per cm³. Phonon drag and polarons are left out, and whether the crystal can be so doped or so heated isn't calculated.", "The remaining notes are on the crystal's structure and ground state.", "The gap in r²SCAN is typically 20 to 30% too narrow, by our tests."], "caution": "Some of these results are doubtful; see the notes after them.", "values": {"net_doping_per_cm3": [1e+18, 1e+19, 1e+20, 1e+21], "seebeck_coefficient_microvolt_per_K": {"300 K": [-355, -170, -49, null], "600 K": [-446, -252, -93, null], "900 K": [-500, -304, -130, null]}, "seebeck_coefficient_with_scattering_by_density_of_states_microvolt_per_K": {"300 K": [-306, -130, -29, null], "600 K": [-396, -206, -60, null], "900 K": [-448, -254, -88, null]}, "seebeck_coefficient_by_axis_microvolt_per_K": {"a": {"300 K": [-356, -170, -49, null], "600 K": [-445, -252, -93, null], "900 K": [-499, -304, -129, null]}, "b": {"300 K": [-355, -170, -49, null], "600 K": [-446, -252, -93, null], "900 K": [-499, -304, -129, null]}, "c": {"300 K": [-356, -170, -49, null], "600 K": [-446, -253, -94, null], "900 K": [-501, -305, -131, null]}}, "conductivity_over_relaxation_time_1e18_per_ohm_m_s": {"300 K": [0.081, 0.8, 7.4, null], "600 K": [0.078, 0.78, 7.3, null], "900 K": [0.076, 0.75, 7.2, null]}, "conductivity_over_relaxation_time_by_axis_1e18_per_ohm_m_s": {"a": {"300 K": [0.076, 0.75, 6.9, null], "600 K": [0.073, 0.73, 6.8, null], "900 K": [0.071, 0.7, 6.7, null]}, "b": {"300 K": [0.082, 0.81, 7.5, null], "600 K": [0.079, 0.78, 7.4, null], "900 K": [0.076, 0.76, 7.2, null]}, "c": {"300 K": [0.085, 0.84, 7.9, null], "600 K": [0.083, 0.82, 7.8, null], "900 K": [0.08, 0.8, 7.6, null]}}, "fermi_level_above_the_conduction_band_bottom_eV": {"300 K": [-0.04, 0.04, 0.22, null], "600 K": [-0.14, -0.01, 0.21, null], "900 K": [-0.26, -0.07, 0.19, null]}, "conductivity_mass_in_electron_masses": {"300 K": [0.35, 0.35, 0.38, null], "600 K": [0.36, 0.36, 0.38, null], "900 K": [0.37, 0.37, 0.39, null]}, "seebeck_mass_in_electron_masses": {"300 K": [0.34, 0.34, 0.35, null], "600 K": [0.35, 0.35, 0.36, null], "900 K": [0.35, 0.35, 0.36, null]}, "highest_power_factor_over_relaxation_time_1e10_W_per_m_K2_s": {"300 K": 2.4, "600 K": 6.7, "900 K": 12}, "doping_at_that_power_factor_per_cm3": {"300 K": 2e+19, "600 K": 5e+19, "900 K": 9e+19}, "seebeck_coefficient_at_that_power_factor_microvolt_per_K": {"300 K": -133, "600 K": -133, "900 K": -135}, "gap_of_these_bands_eV": 2.54}, "structure": {"cell": {"a": 5.441, "b": 8.097, "c": 7.151}, "sites": [["Tl", "4a", 0, 0, 0], ["P", "4c", 0, 0.3546, 0.25], ["O", "8f", 0, 0.2577, 0.0673], ["O", "8g", 0.2335, 0.467, 0.25]], "relaxed_in": "r²SCAN", "starting_structure": "a measured one from the Crystallography Open Database"}, "ground_state": {"method": "r²SCAN", "program": "dft", "energy_above_hull_meV_per_atom": 0, "magnetic_order": "none"}, "notes_on_the_results": {"notes": ["The bands are r²SCAN's, corrected by a fit to HSE06's own levels at 78 k-points. Near the edges the fit misses a point that is left out of it by about 15 meV, on average.", "The bands have a gap of 2.54 eV, against a gap of 1.45 eV in r²SCAN with spin–orbit coupling.", "Within 0.3 eV of their bottom, the conduction bands have minima at Γ (one valley). Near the valence band's top the fit misses one of HSE06's own levels by 40 meV.", "A null Seebeck coefficient at one doping is where the Fermi level would lie over 0.5 eV beyond the gap, which wasn't calculated."]}, "run_times": {"this_property": ["r²SCAN+SOC single point with band energies, 6 runs (12 atoms, 60 k-points): from 7 s (bands at 10 k-points) to 19 s (bands at 121 k-points) on 16 vCPUs (AMD EPYC), summing to 64 s.", "Gaussian-process model of a hybrid's correction to the bands, 4 runs: 1 to 2 s each on 4 vCPUs (Intel Xeon), summing to 6 s.", "HSE06+SOC single point with band energies, 3 runs (12 atoms, 24 k-points, light settings): from 37 s (bands at 20 k-points) to 72 s (bands at 28 k-points) on 16 vCPUs (AMD EPYC), summing to 2.7 min.", "BoltzTraP2, band interpolation and Boltzmann transport (12 atoms, 7 bands, 196 irreducible k-points): 5 s on 4 vCPUs (Intel Xeon).", "BoltzTraP2, band interpolation and search for valleys (12 atoms, 7 bands, 196 irreducible k-points): 2 s on 4 vCPUs (Intel Xeon).", "Together these used 62 vCPU-minutes."]}}